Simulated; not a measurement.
{"formula": "InF3", "space_group": "R-3c", "property": "point defect", "of": {"defect": "interstitial H"}, "method": {"name": "r²SCAN supercell at one k-point, searched from several starting structures in PBEsol, relaxed in VASP, given its energies by single points in our DFT code, corrected for its size, and set against HSE06's band edges", "program": "VASP 6.6.1 for the supercells' structures, with our DFT code for their energies, our DFT code for the band edges and the permittivity, and pydefect 0.10.1 for the correction", "known_error": "This sort of defect wasn't checked systematically, but donors' levels deeper than 0.1 eV were 0.4 eV from measured ones on average, and anion vacancies' 0.6 eV; formation energies were 0.5 eV off for Schottky and Frenkel pairs, nearly all in halides, and a like calculation of neutral oxygen vacancies was 0.8 eV off. All those tests but the oxygen vacancies' had VASP's energies for the supercells, and not our DFT code's. The cells weren't relaxed again in our DFT code, which would usually change the energies only slightly."}, "notes": ["Charges from +1 to −1 were calculated, in a supercell of 64 atoms whose images lie 10.6 Å apart. There, at one mean-value k-point, away from Γ, VASP relaxed ten defect structures with PBEsol, and then, with r²SCAN, the best at each charge that the defect held. A relaxation stops, often at its first step in the second functional, once it is predicted to gain under 4 meV more in the first or 8 meV in the second, and that gain is counted. One that runs out of steps may have up to 50 meV left. The size correction (after Kumagai and Oba) uses a static permittivity of 5.8 to 6.5 by axis.", "The remaining notes are on the crystal's structure and ground state.", "The gap of a halide in r²SCAN is typically 25 to 35% too narrow, by our tests."], "caution": "Some of these results are doubtful; see the notes after them.", "values": {"host_band_gap_eV": 6.45, "stable_charges": null, "transition_levels": [{"charges": "+1/0", "above_valence_band_eV": null, "below_conduction_band_eV": null}, {"charges": "0/-1", "above_valence_band_eV": null, "below_conduction_band_eV": null}], "formation_energy_with_fermi_level_at_valence_band_top_eV": {"+1": -3.77, "0": null, "-1": 8.14}, "formation_energy_with_fermi_level_in_mid_gap_eV": -0.54, "growth_for_these_energies": {"favours_the_defect": "most", "chemical_potentials_from_elements_at_0_K_eV": {"H": -0.71}, "in_equilibrium_with": ["H₂ gas at 1000 K and 1 bar"]}, "unpaired_electrons": {"+1": 0, "0": 1, "-1": 0}}, "structure": {"cell": {"a": 5.294, "c": 14.604}, "sites": [["In", "6b", 0, 0, 0], ["F", "18e", 0.3667, 0, 0.25]], "relaxed_in": "r²SCAN", "starting_structure": "a measured one from the Crystallography Open Database"}, "ground_state": {"method": "r²SCAN", "program": "our DFT code", "energy_above_hull_meV_per_atom": 0, "magnetic_order": "none"}, "notes_on_the_results": {"notes": ["Aligned by the mean electrostatic potential, HSE06's valence-band top lies 0.97 eV below r²SCAN's, and its conduction-band bottom 0.35 eV above r²SCAN's, whose gap is 5.13 eV with the supercell's settings. Unless it is said below, a deep level stays put while those edges move, so its depth changes by that edge's shift.", "The formation energies and levels are from single points in our DFT code with r²SCAN, at the same k-point, on the structures that VASP relaxed: the perfect cell's and the defect's at charges of +1, 0 and −1, and also as the trapped electron distorts it. The elements' energies are our DFT code's too, as the chemical potentials are. The structures, the spins, the orbitals that decide which states count and the relaxation that follows a capture are VASP's. So are r²SCAN's own gap and band edges above.", "The charges' crossing (+1/−1) lies 5.96 eV above the valence-band top.", "At a charge of +1, it has 2 F at 1.16 Å. At a charge of −1, it has 2 In at 1.80 to 2.01 Å, and one F atom has moved 1.4 Å away from it. At a charge of 0 the defect has the localised electron. 52% of its orbital is on one In, with 13% in all on two F nearby. The In's 6 bonds to F, of 2.06 to 2.26 Å, lengthen by between 0.11 and 0.30 Å.", "The following capture's numbers are only for information, and aren't settled, since the energy of one of its two charges isn't. At a charge of 0 the defect can capture a hole from the valence-band top, which frees 5.78 eV. The atoms then move, by 3.1 amu^½ Å in mass-weighted distance, and give 1.63 eV to phonons, so the emission peaks at 4.15 eV. Of that relaxation, 0.49 eV is the correction for the cell's size, mostly for the ions' polarisation beyond it. The motion and its forces are only those within the cell. By the forces that set off that motion, the phonons' mean energy is 59 meV, and so the Huang–Rhys factor is 28. That makes the band 0.73 eV wide at half its height in the cold, and 0.81 eV at 300 K. The two states' parabolas cross 2.6 eV up, which is the classical barrier to capture without light. Any error in HSE06's gap passes into these energies.", "At a charge of 0 the electron is loosely trapped. In our tests such ones came out up to 1.1 eV deeper than in HSE06, so that charge's energy and levels aren't settled.", "These numbers aren't settled, and are only for information. The charges that came out stable are +1, 0 and −1. With the Fermi level at the valence-band top, the formation energy came out at 2.01 eV at a charge of 0. A localised carrier's energy is from an orbital of the distorted cell without it, and moves with its band edge from r²SCAN to HSE06. Counted from the valence-band top, the runs put the level (+1/0) at 5.78 eV and the level (0/−1) at 6.13 eV.", "H₂ is taken as no richer than at 1000 K and 1 bar, and all else is at 0 K. Steam and hydrogen's other gaseous compounds are counted only as solids at 0 K, so in a crystal that hydrogen reduces easily the true formation energy is higher. With the Fermi level less than 3.77 eV above the valence-band top its energy is below zero, so it would form until it had pushed the Fermi level back.", "Only the nearest neighbours are listed, so longer bonds may be left out. HSE06 often makes so wide a gap too narrow, by a few tenths of an eV or, in the widest, by over 2 eV, so levels may lie further from one edge or both than is given, and one just inside the true gap may be missed. The edges' error also passes into the formation energies of charged states, and of those with a shallow or localised carrier."]}, "run_times": {"this_property": ["Our DFT code, r²SCAN single point (8 atoms, 108 k-points): 9 s on 4 vCPUs (Intel Xeon Platinum 8375C).", "Our DFT code, HSE06 single point with band energies (8 atoms, 50 k-points, bands at 2 k-points): 12 s on 16 vCPUs (AMD EPYC).", "Our DFT code, r²SCAN single point with band energies (8 atoms, 196 k-points, bands at 4 k-points): 7 s on 4 vCPUs (AMD EPYC).", "Our DFT code, r²SCAN DFPT Γ-point phonons, permittivity and Born charges with their ground state (8 atoms, 108 k-points, further k-points of its own for the field's response): 16 s on 16 vCPUs (AMD EPYC).", "pydefect, finite-size charge corrections, 15 runs: 2 to 3 s each on 4 vCPUs (AMD EPYC), summing to 44 s.", "Our DFT code, r²SCAN single point, 5 runs (1 k-point): from 31 s (65 atoms, charged cell) to 63 s (65 atoms, spin-polarised) on 4 vCPUs (Intel Xeon), summing to 3.4 min.", "Our DFT code, r²SCAN single point with band energies (8 atoms, 196 k-points, bands at 18 k-points): 8 s on 4 vCPUs (Intel Xeon).", "Its runs, timed or not, include those on the perfect crystal, and any on an element, but not those behind its hull of competing phases."]}}